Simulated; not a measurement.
{"material": "amorphous Be₀.₉Ti₀.₁O₁.₁ on 4H-SiC", "family": "amorphous insulators on GaN and silicon carbide", "design": {"channel": "4H-SiC", "host": "Be", "guest": "Ti", "share": 0.1, "nitrogen": 0}, "what": "one periodic stack of amorphous Be₀.₉Ti₀.₁O₁.₁ and 4H-SiC(0001), with two interfaces", "formula": "Be57Ti6C120H24O81Si120", "method": "Quenched from the melt with the learned potential PET-MAD, and partly relaxed in r²SCAN with the channel's inner planes held. The barriers use this stack's line-up, HSE06 edges for the channel, and dielectric-dependent PBE0 edges for the vibrating glass. The channel is two mirrored halves, whose backs are capped with hydrogen and face each other across a gap.", "check_against_measurements": {"summary": "Barriers for holes were compared with 18 photoemission values from three groups, mostly of simple oxides on GaN. A change of insulator within one group's values was 0.63 eV off, against 1.03 eV for predicting no change, but among the metal oxides alone it was hardly better than predicting no change. Barriers for electrons failed the same check (1.6 eV off, no better than no change), and oxynitrides, the interface's own dipole and the other properties are unchecked.", "properties": {"barrier for holes": {"bar": "missed, with an error in a change of 0.63 eV, where 0.5 was allowed and predicting no change gives 1.03", "least_change_taken_as_resolved": "0.65 eV"}}, "failed": {"barrier for electrons": "an error in a change of 1.63 eV, against a bar of 0.50 and 1.60 for predicting no change"}}, "known_limit": "Against 12 measured cases on GaN and SiC, ten of this method's conduction edges were within about 0.8 eV, as often high as low. MgO's was about 3 eV too low, and that of an oxide of Al and Ti 1.5 eV too high. So a change in the barrier for electrons between insulators was no better than predicting none.", "caveats": ["By our own rule, a cell is partly crystallised if its cations' strongest Bragg peak is over half a perfect crystal's. Glassy ones have 0.15 to 0.4 of it, and some lie between.", "The hybrid's gaps of these glasses can miss those of real films by about 2 eV either way. Silica's is 9.9 eV against a measured 8.9 (Afanas'ev and Stesmans, 2000), and MgO's barriers on GaN are 2.3 eV for holes and 0.1 for electrons, against a measured 1.2 and 2.8 (Supardan and colleagues, 2019)."], "quench_ps": 14.1, "partly_crystallised": false, "strongest_bragg_peak_of_the_cations": 0.201, "barriers_ev": {"electrons": 1.14, "holes": 2.402}, "r2scan_gap_at_one_k_point_ev": 2.026, "largest_force_left_ev_angstrom": 0.037, "structure_from_learned_potential": {"lattice_angstrom": [[9.228, 5.328, 0.0], [-9.228, 5.328, 0.0], [0.0, 0.0, 43.637]], "sites_fractional": [["Si", 0.9976, 0.5045, 0.6275], ["Si", 0.1679, 0.8358, 0.6298], ["Si", 0.9999, 0.9997, 0.6276], ["Si", 0.1631, 0.3352, 0.6298], ["Si", 0.3348, 0.6695, 0.6283], ["Si", 0.3379, 0.1759, 0.6286], ["Si", 0.5065, 0.5037, 0.6267], ["Si", 0.6649, 0.8307, 0.6285], ["Si", 0.5086, 0.007, 0.6273], ["Si", 0.6679, 0.3356, 0.6258], ["Si", 0.8362, 0.6697, 0.6265], ["Si", 0.8351, 0.1741, 0.6282], ["C", 0.1676, 0.6692, 0.6145], ["C", 0.3366, 0.0042, 0.6157], ["C", 0.1663, 0.1696, 0.6147], ["C", 0.3343, 0.5006, 0.6151], ["C", 0.5013, 0.8358, 0.6136], ["C", 0.503, 0.3372, 0.6122], ["C", 0.6702, 0.6703, 0.6128], ["C", 0.832, 0.0024, 0.6152], ["C", 0.6698, 0.1707, 0.6122], ["C", 0.8336, 0.5034, 0.6122], ["C", 0.0029, 0.8352, 0.6131], ["C", 0.0014, 0.3383, 0.6136], ["Si", 0.1667, 0.6672, 0.5707], ["Si", 0.3336, 0.0006, 0.5711], ["Si", 0.1665, 0.1674, 0.5709], ["Si", 0.3328, 0.4996, 0.5709], ["Si", 0.5002, 0.8337, 0.5703], ["Si", 0.5004, 0.3339, 0.5697], ["Si", 0.6673, 0.6673, 0.5698], ["Si", 0.8328, 0.0004, 0.5709], ["Si", 0.6672, 0.1671, 0.5696], ["Si", 0.8334, 0.5006, 0.5696], ["Si", 0.0008, 0.8335, 0.5702], ["Si", 0.0004, 0.3341, 0.5704], ["C", 0.1667, 0.5, 0.556], ["C", 0.3333, 0.8333, 0.556], ["C", 0.1667, 1.0, 0.556], ["C", 0.3333, 0.3333, 0.556], ["C", 0.5, 0.6667, 0.556], ["C", 0.5, 0.1667, 0.556], ["C", 0.6667, 0.5, 0.556], ["C", 0.8333, 0.8333, 0.556], ["C", 0.6667, 1.0, 0.556], ["C", 0.8333, 0.3333, 0.556], ["C", 0.0, 0.6667, 0.556], ["C", 0.0, 0.1667, 0.556], ["Si", 0.1667, 0.5, 0.5126], ["Si", 0.3333, 0.8333, 0.5126], ["Si", 0.1667, 1.0, 0.5126], ["Si", 0.3333, 0.3333, 0.5126], ["Si", 0.5, 0.6667, 0.5126], ["Si", 0.5, 0.1667, 0.5126], ["Si", 0.6667, 0.5, 0.5126], ["Si", 0.8333, 0.8333, 0.5126], ["Si", 0.6667, 1.0, 0.5126], ["Si", 0.8333, 0.3333, 0.5126], ["Si", 0.0, 0.6667, 0.5126], ["Si", 0.0, 0.1667, 0.5126], ["C", 0.1667, 0.6667, 0.4982], ["C", 0.3333, 0.0, 0.4982], ["C", 0.1667, 0.1667, 0.4982], ["C", 0.3333, 0.5, 0.4982], ["C", 0.5, 0.8333, 0.4982], ["C", 0.5, 0.3333, 0.4982], ["C", 0.6667, 0.6667, 0.4982], ["C", 0.8333, 0.0, 0.4982], ["C", 0.6667, 0.1667, 0.4982], ["C", 0.8333, 0.5, 0.4982], ["C", 0.0, 0.8333, 0.4982], ["C", 0.0, 0.3333, 0.4982], ["Si", 0.1667, 0.6667, 0.4549], ["Si", 0.3333, 0.0, 0.4549], ["Si", 0.1667, 0.1667, 0.4549], ["Si", 0.3333, 0.5, 0.4549], ["Si", 0.5, 0.8333, 0.4549], ["Si", 0.5, 0.3333, 0.4549], ["Si", 0.6667, 0.6667, 0.4549], ["Si", 0.8333, 0.0, 0.4549], ["Si", 0.6667, 0.1667, 0.4549], ["Si", 0.8333, 0.5, 0.4549], ["Si", 0.0, 0.8333, 0.4549], ["Si", 0.0, 0.3333, 0.4549], ["C", 1.0, 0.5, 0.4406], ["C", 0.1667, 0.8333, 0.4406], ["C", 0.0, 0.0, 0.4406], ["C", 0.1667, 0.3333, 0.4406], ["C", 0.3333, 0.6667, 0.4406], ["C", 0.3333, 0.1667, 0.4406], ["C", 0.5, 0.5, 0.4406], ["C", 0.6667, 0.8333, 0.4406], ["C", 0.5, 1.0, 0.4406], ["C", 0.6667, 0.3333, 0.4406], ["C", 0.8333, 0.6667, 0.4406], ["C", 0.8333, 0.1667, 0.4406], ["Si", 1.0, 0.5, 0.3972], ["Si", 0.1667, 0.8333, 0.3972], ["Si", 0.0, 0.0, 0.3972], ["Si", 0.1667, 0.3333, 0.3972], ["Si", 0.3333, 0.6667, 0.3972], ["Si", 0.3333, 0.1667, 0.3972], ["Si", 0.5, 0.5, 0.3972], ["Si", 0.6667, 0.8333, 0.3972], ["Si", 0.5, 1.0, 0.3972], ["Si", 0.6667, 0.3333, 0.3972], ["Si", 0.8333, 0.6667, 0.3972], ["Si", 0.8333, 0.1667, 0.3972], ["C", 0.1667, 0.6667, 0.3828], ["C", 0.3333, 0.0, 0.3828], ["C", 0.1667, 0.1667, 0.3828], ["C", 0.3333, 0.5, 0.3828], ["C", 0.5, 0.8333, 0.3828], ["C", 0.5, 0.3333, 0.3828], ["C", 0.6667, 0.6667, 0.3828], ["C", 0.8333, 0.0, 0.3828], ["C", 0.6667, 0.1667, 0.3828], ["C", 0.8333, 0.5, 0.3828], ["C", 0.0, 0.8333, 0.3828], ["C", 0.0, 0.3333, 0.3828], ["H", 0.1667, 0.6667, 0.3582], ["H", 0.3333, 0.0, 0.3582], ["H", 0.1667, 0.1667, 0.3582], ["H", 0.3333, 0.5, 0.3582], ["H", 0.5, 0.8333, 0.3582], ["H", 0.5, 0.3333, 0.3582], ["H", 0.6667, 0.6667, 0.3582], ["H", 0.8333, 0.0, 0.3582], ["H", 0.6667, 0.1667, 0.3582], ["H", 0.8333, 0.5, 0.3582], ["H", 0.0, 0.8333, 0.3582], ["H", 0.0, 0.3333, 0.3582], ["Si", 0.9987, 0.5031, 0.0006], ["Si", 0.159, 0.8337, 0.0022], ["Si", 0.9933, 0.9919, 0.9998], ["Si", 0.1683, 0.3343, 0.9974], ["Si", 0.3253, 0.6614, 0.9994], ["Si", 0.3348, 0.1646, 0.9984], ["Si", 0.5002, 0.5064, 0.0016], ["Si", 0.6666, 0.838, 0.0003], ["Si", 0.4971, 0.9979, 0.9996], ["Si", 0.6659, 0.3306, 0.9993], ["Si", 0.8247, 0.6638, 1.0], ["Si", 0.8393, 0.1653, 0.9983], ["C", 0.166, 0.6695, 0.015], ["C", 0.332, 0.9995, 0.0147], ["C", 0.1651, 0.1638, 0.0115], ["C", 0.3301, 0.4987, 0.0148], ["C", 0.4948, 0.8301, 0.0129], ["C", 0.4986, 0.3339, 0.0131], ["C", 0.6651, 0.6699, 0.0153], ["C", 0.8332, 0.9995, 0.0155], ["C", 0.6672, 0.1638, 0.0131], ["C", 0.8287, 0.4985, 0.0139], ["C", 0.9919, 0.8281, 0.0158], ["C", 0.002, 0.3347, 0.0133], ["Si", 0.1671, 0.6672, 0.058], ["Si", 0.3335, 0.0003, 0.0578], ["Si", 0.1664, 0.1664, 0.0566], ["Si", 0.3321, 0.4995, 0.0578], ["Si", 0.4989, 0.8327, 0.0572], ["Si", 0.4994, 0.333, 0.0572], ["Si", 0.6669, 0.6678, 0.0581], ["Si", 0.8335, 0.0001, 0.0579], ["Si", 0.6672, 0.1661, 0.057], ["Si", 0.8323, 0.4996, 0.0575], ["Si", 0.998, 0.8322, 0.0583], ["Si", 0.0006, 0.3332, 0.057], ["C", 0.1667, 0.5, 0.072], ["C", 0.3333, 0.8333, 0.072], ["C", 0.1667, 1.0, 0.072], ["C", 0.3333, 0.3333, 0.072], ["C", 0.5, 0.6667, 0.072], ["C", 0.5, 0.1667, 0.072], ["C", 0.6667, 0.5, 0.072], ["C", 0.8333, 0.8333, 0.072], ["C", 0.6667, 1.0, 0.072], ["C", 0.8333, 0.3333, 0.072], ["C", 0.0, 0.6667, 0.072], ["C", 0.0, 0.1667, 0.072], ["Si", 0.1667, 0.5, 0.1154], ["Si", 0.3333, 0.8333, 0.1154], ["Si", 0.1667, 1.0, 0.1154], ["Si", 0.3333, 0.3333, 0.1154], ["Si", 0.5, 0.6667, 0.1154], ["Si", 0.5, 0.1667, 0.1154], ["Si", 0.6667, 0.5, 0.1154], ["Si", 0.8333, 0.8333, 0.1154], ["Si", 0.6667, 1.0, 0.1154], ["Si", 0.8333, 0.3333, 0.1154], ["Si", 0.0, 0.6667, 0.1154], ["Si", 0.0, 0.1667, 0.1154], ["C", 0.1667, 0.6667, 0.1299], ["C", 0.3333, 0.0, 0.1299], ["C", 0.1667, 0.1667, 0.1299], ["C", 0.3333, 0.5, 0.1299], ["C", 0.5, 0.8333, 0.1299], ["C", 0.5, 0.3333, 0.1299], ["C", 0.6667, 0.6667, 0.1299], ["C", 0.8333, 0.0, 0.1299], ["C", 0.6667, 0.1667, 0.1299], ["C", 0.8333, 0.5, 0.1299], ["C", 0.0, 0.8333, 0.1299], ["C", 0.0, 0.3333, 0.1299], ["Si", 0.1667, 0.6667, 0.1731], ["Si", 0.3333, 0.0, 0.1731], ["Si", 0.1667, 0.1667, 0.1731], ["Si", 0.3333, 0.5, 0.1731], ["Si", 0.5, 0.8333, 0.1731], ["Si", 0.5, 0.3333, 0.1731], ["Si", 0.6667, 0.6667, 0.1731], ["Si", 0.8333, 0.0, 0.1731], ["Si", 0.6667, 0.1667, 0.1731], ["Si", 0.8333, 0.5, 0.1731], ["Si", 0.0, 0.8333, 0.1731], ["Si", 0.0, 0.3333, 0.1731], ["C", 1.0, 0.5, 0.1874], ["C", 0.1667, 0.8333, 0.1874], ["C", 0.0, 0.0, 0.1874], ["C", 0.1667, 0.3333, 0.1874], ["C", 0.3333, 0.6667, 0.1874], ["C", 0.3333, 0.1667, 0.1874], ["C", 0.5, 0.5, 0.1874], ["C", 0.6667, 0.8333, 0.1874], ["C", 0.5, 1.0, 0.1874], ["C", 0.6667, 0.3333, 0.1874], ["C", 0.8333, 0.6667, 0.1874], ["C", 0.8333, 0.1667, 0.1874], ["Si", 1.0, 0.5, 0.2308], ["Si", 0.1667, 0.8333, 0.2308], ["Si", 0.0, 0.0, 0.2308], ["Si", 0.1667, 0.3333, 0.2308], ["Si", 0.3333, 0.6667, 0.2308], ["Si", 0.3333, 0.1667, 0.2308], ["Si", 0.5, 0.5, 0.2308], ["Si", 0.6667, 0.8333, 0.2308], ["Si", 0.5, 1.0, 0.2308], ["Si", 0.6667, 0.3333, 0.2308], ["Si", 0.8333, 0.6667, 0.2308], ["Si", 0.8333, 0.1667, 0.2308], ["C", 0.1667, 0.6667, 0.2453], ["C", 0.3333, 0.0, 0.2453], ["C", 0.1667, 0.1667, 0.2453], ["C", 0.3333, 0.5, 0.2453], ["C", 0.5, 0.8333, 0.2453], ["C", 0.5, 0.3333, 0.2453], ["C", 0.6667, 0.6667, 0.2453], ["C", 0.8333, 0.0, 0.2453], ["C", 0.6667, 0.1667, 0.2453], ["C", 0.8333, 0.5, 0.2453], ["C", 0.0, 0.8333, 0.2453], ["C", 0.0, 0.3333, 0.2453], ["H", 0.1667, 0.6667, 0.2698], ["H", 0.3333, 0.0, 0.2698], ["H", 0.1667, 0.1667, 0.2698], ["H", 0.3333, 0.5, 0.2698], ["H", 0.5, 0.8333, 0.2698], ["H", 0.5, 0.3333, 0.2698], ["H", 0.6667, 0.6667, 0.2698], ["H", 0.8333, 0.0, 0.2698], ["H", 0.6667, 0.1667, 0.2698], ["H", 0.8333, 0.5, 0.2698], ["H", 0.0, 0.8333, 0.2698], ["H", 0.0, 0.3333, 0.2698], ["O", 0.7802, 0.8193, 0.861], ["O", 0.6408, 0.7104, 0.9153], ["O", 0.1636, 0.4439, 0.7597], ["Be", 0.8788, 0.9609, 0.843], ["Be", 0.2262, 0.7597, 0.7783], ["O", 0.5709, 0.1913, 0.9125], ["Be", 0.6781, 0.3405, 0.7234], ["O", 0.0559, 0.7039, 0.7186], ["O", 0.9274, 0.8969, 0.724], ["Be", 0.816, 0.6381, 0.8015], ["Ti", 0.4805, 0.8416, 0.6878], ["O", 0.8372, 0.2023, 0.6656], ["O", 0.4908, 0.2001, 0.7963], ["O", 0.675, 0.2003, 0.7153], ["O", 0.8434, 0.4638, 0.9143], ["O", 0.1804, 0.981, 0.7116], ["O", 0.7164, 0.1703, 0.8131], ["Be", 0.9882, 0.6641, 0.753], ["Be", 0.773, 0.8349, 0.8955], ["Be", 0.0716, 0.4788, 0.782], ["Be", 0.4475, 0.7263, 0.7932], ["Be", 0.8095, 0.4945, 0.676], ["O", 0.3497, 0.7391, 0.7659], ["O", 0.9899, 0.777, 0.9145], ["O", 0.0382, 0.9656, 0.7748], ["Ti", 0.133, 0.9525, 0.8089], ["Be", 0.1912, 0.311, 0.7006], ["O", 0.1408, 0.8282, 0.8639], ["Be", 0.3097, 0.4416, 0.8205], ["Be", 0.6539, 0.6844, 0.8448], ["Be", 0.5303, 0.5473, 0.7932], ["Be", 0.6452, 0.5925, 0.9407], ["O", 0.2899, 0.9295, 0.9177], ["Be", 0.3624, 0.2407, 0.7962], ["O", 0.9691, 0.9614, 0.9622], ["Be", 0.8682, 0.2095, 0.7959], ["Be", 0.5007, 0.2287, 0.8851], ["Ti", 0.9904, 0.8478, 0.692], ["Be", 0.3169, 0.5711, 0.7596], ["Be", 0.4549, 0.8734, 0.7432], ["Be", 0.08, 0.4225, 0.8363], ["O", 0.9902, 0.9768, 0.6646], ["Ti", 0.1831, 0.201, 0.8646], ["Be", 0.8949, 0.6138, 0.901], ["Be", 0.6856, 0.1875, 0.6803], ["Be", 0.5227, 0.1659, 0.9478], ["O", 0.0694, 0.5549, 0.8483], ["Be", 0.4878, 0.8829, 0.8789], ["O", 0.1363, 0.3367, 0.6675], ["O", 0.681, 0.8668, 0.9633], ["O", 0.3056, 0.6332, 0.9611], ["O", 0.9958, 0.3599, 0.8069], ["Be", 0.8747, 0.8359, 0.7583], ["O", 0.0339, 0.0254, 0.8554], ["O", 0.6812, 0.3369, 0.6635], ["Be", 0.7167, 0.8985, 0.7955], ["Be", 0.4345, 0.3802, 0.909], ["O", 0.6419, 0.7987, 0.6658], ["O", 0.3555, 0.2133, 0.6645], ["O", 0.4828, 0.6137, 0.7662], ["Be", 0.4178, 0.3302, 0.7383], ["Be", 0.9753, 0.77, 0.8545], ["O", 0.584, 0.3918, 0.7401], ["O", 0.542, 0.0236, 0.7601], ["O", 0.203, 0.3595, 0.9599], ["O", 0.6701, 0.6351, 0.8124], ["O", 0.1544, 0.829, 0.6669], ["O", 0.615, 0.2634, 0.8601], ["O", 0.4865, 0.0051, 0.9613], ["Be", 0.9159, 0.5403, 0.8425], ["Be", 0.4227, 0.3582, 0.6807], ["O", 0.81, 0.491, 0.7121], ["O", 0.9704, 0.4948, 0.6652], ["O", 0.8725, 0.6177, 0.8665], ["O", 0.5053, 0.6277, 0.862], ["O", 0.3496, 0.1445, 0.9603], ["Be", 0.6303, 0.6576, 0.6835], ["O", 0.1379, 0.852, 0.9653], ["O", 0.6149, 0.0155, 0.8644], ["Be", 0.6795, 0.1664, 0.8832], ["O", 0.5253, 0.5082, 0.6645], ["O", 0.3504, 0.7628, 0.8624], ["O", 0.8458, 0.2346, 0.8932], ["O", 0.0884, 0.217, 0.9], ["O", 0.8349, 0.6581, 0.6649], ["Be", 0.2574, 0.9848, 0.9477], ["O", 0.8167, 0.9773, 0.9137], ["Be", 0.6295, 0.8477, 0.9292], ["O", 0.2462, 0.137, 0.8221], ["O", 0.9633, 0.7798, 0.8188], ["Be", 0.686, 0.3747, 0.9262], ["Be", 0.9827, 0.5323, 0.7083], ["Be", 0.0147, 0.307, 0.7405], ["Be", 0.4198, 0.9148, 0.9304], ["Be", 0.1452, 0.8509, 0.8992], ["O", 0.6631, 0.6531, 0.7171], ["O", 0.506, 0.5392, 0.9646], ["O", 0.5021, 0.8552, 0.9138], ["O", 0.2735, 0.9184, 0.7895], ["Ti", 0.1298, 0.0782, 0.7393], ["O", 0.0123, 0.5245, 0.9646], ["O", 0.1856, 0.3569, 0.8447], ["O", 0.862, 0.1493, 0.9622], ["Be", 0.1386, 0.5448, 0.9462], ["Be", 0.1893, 0.7117, 0.8582], ["O", 0.7392, 0.8435, 0.7657], ["O", 0.3023, 0.2044, 0.7595], ["O", 0.0036, 0.3998, 0.713], ["Ti", 0.6553, 0.2944, 0.8199], ["O", 0.8119, 0.6702, 0.9619], ["Be", 0.9846, 0.3453, 0.6799], ["Be", 0.9127, 0.1417, 0.9022], ["Be", 0.6629, 0.0116, 0.8302], ["O", 0.3581, 0.8675, 0.7126], ["O", 0.0768, 0.2048, 0.7238], ["O", 0.3653, 0.2505, 0.8856], ["O", 0.0733, 0.6284, 0.7767], ["Be", 0.4435, 0.049, 0.7815], ["Be", 0.9314, 0.3884, 0.9086], ["Be", 0.6169, 0.7349, 0.7425], ["O", 0.3366, 0.597, 0.8153], ["O", 0.3602, 0.477, 0.9138], ["Be", 0.3548, 0.5089, 0.9506], ["O", 0.5682, 0.8563, 0.811], ["O", 0.6514, 0.311, 0.9621], ["O", 0.345, 0.6838, 0.6657], ["O", 0.5918, 0.4501, 0.9194], ["Be", 0.9704, 0.8078, 0.9491], ["O", 0.5552, 0.8245, 0.7233], ["Be", 0.6986, 0.1352, 0.746], ["Be", 0.7176, 0.5587, 0.7337], ["Be", 0.4047, 0.6734, 0.8459], ["O", 0.857, 0.2059, 0.7596], ["Be", 0.4941, 0.6142, 0.8967], ["O", 0.8272, 0.0227, 0.8176], ["Be", 0.17, 0.3662, 0.9185], ["Be", 0.2091, 0.8447, 0.7039], ["O", 0.4111, 0.4, 0.8052], ["O", 0.8454, 0.6639, 0.7624], ["Be", 0.8463, 0.0011, 0.9506], ["O", 0.3492, 0.3635, 0.71], ["O", 0.8066, 0.4833, 0.8141], ["O", 0.5493, 0.0229, 0.6648], ["O", 0.0982, 0.4613, 0.9159]]}, "structure_after_r2scan": {"lattice_angstrom": [[9.228, 5.328, 0.0], [-9.228, 5.328, 0.0], [0.0, 0.0, 43.637]], "sites_fractional": [["Si", 0.9981, 0.5039, 0.6276], ["Si", 0.1681, 0.8355, 0.6298], ["Si", 0.0002, 0.9989, 0.628], ["Si", 0.1634, 0.3337, 0.6298], ["Si", 0.3348, 0.6689, 0.6285], ["Si", 0.3375, 0.1748, 0.6288], ["Si", 0.5058, 0.5024, 0.627], ["Si", 0.6649, 0.8296, 0.6286], ["Si", 0.5082, 0.0056, 0.6273], ["Si", 0.6672, 0.3342, 0.626], ["Si", 0.8357, 0.6687, 0.6267], ["Si", 0.835, 0.1723, 0.6282], ["C", 0.1678, 0.6688, 0.6146], ["C", 0.3367, 0.0037, 0.6158], ["C", 0.1661, 0.1683, 0.6147], ["C", 0.3342, 0.5, 0.6153], ["C", 0.5014, 0.8349, 0.6136], ["C", 0.5027, 0.3362, 0.6124], ["C", 0.6697, 0.6689, 0.6129], ["C", 0.8324, 0.0013, 0.6154], ["C", 0.6696, 0.1697, 0.6123], ["C", 0.8335, 0.5023, 0.6124], ["C", 0.0026, 0.8345, 0.6134], ["C", 0.0016, 0.3374, 0.6138], ["Si", 0.1667, 0.667, 0.5708], ["Si", 0.3337, 0.0005, 0.5712], ["Si", 0.1664, 0.1671, 0.5709], ["Si", 0.3329, 0.4995, 0.571], ["Si", 0.5002, 0.8336, 0.5704], ["Si", 0.5004, 0.3337, 0.5698], ["Si", 0.6673, 0.667, 0.57], ["Si", 0.8328, 0.0001, 0.571], ["Si", 0.6671, 0.167, 0.5697], ["Si", 0.8333, 0.5004, 0.5697], ["Si", 0.0006, 0.8333, 0.5703], ["Si", 0.0004, 0.334, 0.5705], ["C", 0.1667, 0.5, 0.556], ["C", 0.3333, 0.8333, 0.556], ["C", 0.1667, 1.0, 0.556], ["C", 0.3333, 0.3333, 0.556], ["C", 0.5, 0.6667, 0.556], ["C", 0.5, 0.1667, 0.556], ["C", 0.6667, 0.5, 0.556], ["C", 0.8333, 0.8333, 0.556], ["C", 0.6667, 1.0, 0.556], ["C", 0.8333, 0.3333, 0.556], ["C", 0.0, 0.6667, 0.556], ["C", 0.0, 0.1667, 0.556], ["Si", 0.1667, 0.5, 0.5126], ["Si", 0.3333, 0.8333, 0.5126], ["Si", 0.1667, 1.0, 0.5126], ["Si", 0.3333, 0.3333, 0.5126], ["Si", 0.5, 0.6667, 0.5126], ["Si", 0.5, 0.1667, 0.5126], ["Si", 0.6667, 0.5, 0.5126], ["Si", 0.8333, 0.8333, 0.5126], ["Si", 0.6667, 1.0, 0.5126], ["Si", 0.8333, 0.3333, 0.5126], ["Si", 0.0, 0.6667, 0.5126], ["Si", 0.0, 0.1667, 0.5126], ["C", 0.1667, 0.6667, 0.4982], ["C", 0.3333, 0.0, 0.4982], ["C", 0.1667, 0.1667, 0.4982], ["C", 0.3333, 0.5, 0.4982], ["C", 0.5, 0.8333, 0.4982], ["C", 0.5, 0.3333, 0.4982], ["C", 0.6667, 0.6667, 0.4982], ["C", 0.8333, 0.0, 0.4982], ["C", 0.6667, 0.1667, 0.4982], ["C", 0.8333, 0.5, 0.4982], ["C", 0.0, 0.8333, 0.4982], ["C", 0.0, 0.3333, 0.4982], ["Si", 0.1667, 0.6667, 0.4549], ["Si", 0.3333, 0.0, 0.4549], ["Si", 0.1667, 0.1667, 0.4549], ["Si", 0.3333, 0.5, 0.4549], ["Si", 0.5, 0.8333, 0.4549], ["Si", 0.5, 0.3333, 0.4549], ["Si", 0.6667, 0.6667, 0.4549], ["Si", 0.8333, 0.0, 0.4549], ["Si", 0.6667, 0.1667, 0.4549], ["Si", 0.8333, 0.5, 0.4549], ["Si", 0.0, 0.8333, 0.4549], ["Si", 0.0, 0.3333, 0.4549], ["C", 1.0, 0.5, 0.4406], ["C", 0.1667, 0.8333, 0.4406], ["C", 0.0, 0.0, 0.4406], ["C", 0.1667, 0.3333, 0.4406], ["C", 0.3333, 0.6667, 0.4406], ["C", 0.3333, 0.1667, 0.4406], ["C", 0.5, 0.5, 0.4406], ["C", 0.6667, 0.8333, 0.4406], ["C", 0.5, 1.0, 0.4406], ["C", 0.6667, 0.3333, 0.4406], ["C", 0.8333, 0.6667, 0.4406], ["C", 0.8333, 0.1667, 0.4406], ["Si", 1.0, 0.5, 0.3972], ["Si", 0.1667, 0.8333, 0.3972], ["Si", 0.0, 0.0, 0.3972], ["Si", 0.1667, 0.3333, 0.3972], ["Si", 0.3333, 0.6667, 0.3972], ["Si", 0.3333, 0.1667, 0.3972], ["Si", 0.5, 0.5, 0.3972], ["Si", 0.6667, 0.8333, 0.3972], ["Si", 0.5, 1.0, 0.3972], ["Si", 0.6667, 0.3333, 0.3972], ["Si", 0.8333, 0.6667, 0.3972], ["Si", 0.8333, 0.1667, 0.3972], ["C", 0.1667, 0.6667, 0.3828], ["C", 0.3333, 0.0, 0.3828], ["C", 0.1667, 0.1667, 0.3828], ["C", 0.3333, 0.5, 0.3828], ["C", 0.5, 0.8333, 0.3828], ["C", 0.5, 0.3333, 0.3828], ["C", 0.6667, 0.6667, 0.3828], ["C", 0.8333, 0.0, 0.3828], ["C", 0.6667, 0.1667, 0.3828], ["C", 0.8333, 0.5, 0.3828], ["C", 0.0, 0.8333, 0.3828], ["C", 0.0, 0.3333, 0.3828], ["H", 0.1667, 0.6667, 0.3582], ["H", 0.3333, 0.0, 0.3582], ["H", 0.1667, 0.1667, 0.3582], ["H", 0.3333, 0.5, 0.3582], ["H", 0.5, 0.8333, 0.3582], ["H", 0.5, 0.3333, 0.3582], ["H", 0.6667, 0.6667, 0.3582], ["H", 0.8333, 0.0, 0.3582], ["H", 0.6667, 0.1667, 0.3582], ["H", 0.8333, 0.5, 0.3582], ["H", 0.0, 0.8333, 0.3582], ["H", 0.0, 0.3333, 0.3582], ["Si", 0.9993, 0.5012, 0.0006], ["Si", 0.1588, 0.8312, 0.0024], ["Si", 0.9938, 0.9903, 0.0001], ["Si", 0.1692, 0.3324, 0.9973], ["Si", 0.3261, 0.6597, 0.9997], ["Si", 0.3345, 0.1622, 0.9984], ["Si", 0.5005, 0.504, 0.0017], ["Si", 0.6668, 0.8361, 0.0003], ["Si", 0.4966, 0.9954, 0.9998], ["Si", 0.6655, 0.3281, 0.9997], ["Si", 0.8249, 0.6613, 0.0004], ["Si", 0.8396, 0.1637, 0.9983], ["C", 0.1663, 0.6678, 0.0151], ["C", 0.3318, 0.9975, 0.0148], ["C", 0.1653, 0.1622, 0.0115], ["C", 0.3307, 0.497, 0.0148], ["C", 0.4952, 0.8284, 0.013], ["C", 0.4986, 0.3322, 0.0132], ["C", 0.6652, 0.6684, 0.0153], ["C", 0.8333, 0.998, 0.0155], ["C", 0.6672, 0.1617, 0.0132], ["C", 0.8291, 0.4963, 0.0139], ["C", 0.9922, 0.8265, 0.0159], ["C", 0.0024, 0.3332, 0.0132], ["Si", 0.1672, 0.6671, 0.0579], ["Si", 0.3333, 0.9998, 0.0578], ["Si", 0.1664, 0.1661, 0.0566], ["Si", 0.3322, 0.4993, 0.0577], ["Si", 0.4988, 0.8323, 0.0572], ["Si", 0.4993, 0.3327, 0.0572], ["Si", 0.667, 0.6676, 0.0581], ["Si", 0.8335, 0.9997, 0.0579], ["Si", 0.6672, 0.1656, 0.057], ["Si", 0.8323, 0.4992, 0.0574], ["Si", 0.9978, 0.8318, 0.0583], ["Si", 0.0007, 0.3329, 0.0569], ["C", 0.1667, 0.5, 0.072], ["C", 0.3333, 0.8333, 0.072], ["C", 0.1667, 1.0, 0.072], ["C", 0.3333, 0.3333, 0.072], ["C", 0.5, 0.6667, 0.072], ["C", 0.5, 0.1667, 0.072], ["C", 0.6667, 0.5, 0.072], ["C", 0.8333, 0.8333, 0.072], ["C", 0.6667, 1.0, 0.072], ["C", 0.8333, 0.3333, 0.072], ["C", 0.0, 0.6667, 0.072], ["C", 0.0, 0.1667, 0.072], ["Si", 0.1667, 0.5, 0.1154], ["Si", 0.3333, 0.8333, 0.1154], ["Si", 0.1667, 1.0, 0.1154], ["Si", 0.3333, 0.3333, 0.1154], ["Si", 0.5, 0.6667, 0.1154], ["Si", 0.5, 0.1667, 0.1154], ["Si", 0.6667, 0.5, 0.1154], ["Si", 0.8333, 0.8333, 0.1154], ["Si", 0.6667, 1.0, 0.1154], ["Si", 0.8333, 0.3333, 0.1154], ["Si", 0.0, 0.6667, 0.1154], ["Si", 0.0, 0.1667, 0.1154], ["C", 0.1667, 0.6667, 0.1299], ["C", 0.3333, 0.0, 0.1299], ["C", 0.1667, 0.1667, 0.1299], ["C", 0.3333, 0.5, 0.1299], ["C", 0.5, 0.8333, 0.1299], ["C", 0.5, 0.3333, 0.1299], ["C", 0.6667, 0.6667, 0.1299], ["C", 0.8333, 0.0, 0.1299], ["C", 0.6667, 0.1667, 0.1299], ["C", 0.8333, 0.5, 0.1299], ["C", 0.0, 0.8333, 0.1299], ["C", 0.0, 0.3333, 0.1299], ["Si", 0.1667, 0.6667, 0.1731], ["Si", 0.3333, 0.0, 0.1731], ["Si", 0.1667, 0.1667, 0.1731], ["Si", 0.3333, 0.5, 0.1731], ["Si", 0.5, 0.8333, 0.1731], ["Si", 0.5, 0.3333, 0.1731], ["Si", 0.6667, 0.6667, 0.1731], ["Si", 0.8333, 0.0, 0.1731], ["Si", 0.6667, 0.1667, 0.1731], ["Si", 0.8333, 0.5, 0.1731], ["Si", 0.0, 0.8333, 0.1731], ["Si", 0.0, 0.3333, 0.1731], ["C", 1.0, 0.5, 0.1874], ["C", 0.1667, 0.8333, 0.1874], ["C", 0.0, 0.0, 0.1874], ["C", 0.1667, 0.3333, 0.1874], ["C", 0.3333, 0.6667, 0.1874], ["C", 0.3333, 0.1667, 0.1874], ["C", 0.5, 0.5, 0.1874], ["C", 0.6667, 0.8333, 0.1874], ["C", 0.5, 1.0, 0.1874], ["C", 0.6667, 0.3333, 0.1874], ["C", 0.8333, 0.6667, 0.1874], ["C", 0.8333, 0.1667, 0.1874], ["Si", 1.0, 0.5, 0.2308], ["Si", 0.1667, 0.8333, 0.2308], ["Si", 0.0, 0.0, 0.2308], ["Si", 0.1667, 0.3333, 0.2308], ["Si", 0.3333, 0.6667, 0.2308], ["Si", 0.3333, 0.1667, 0.2308], ["Si", 0.5, 0.5, 0.2308], ["Si", 0.6667, 0.8333, 0.2308], ["Si", 0.5, 1.0, 0.2308], ["Si", 0.6667, 0.3333, 0.2308], ["Si", 0.8333, 0.6667, 0.2308], ["Si", 0.8333, 0.1667, 0.2308], ["C", 0.1667, 0.6667, 0.2453], ["C", 0.3333, 0.0, 0.2453], ["C", 0.1667, 0.1667, 0.2453], ["C", 0.3333, 0.5, 0.2453], ["C", 0.5, 0.8333, 0.2453], ["C", 0.5, 0.3333, 0.2453], ["C", 0.6667, 0.6667, 0.2453], ["C", 0.8333, 0.0, 0.2453], ["C", 0.6667, 0.1667, 0.2453], ["C", 0.8333, 0.5, 0.2453], ["C", 0.0, 0.8333, 0.2453], ["C", 0.0, 0.3333, 0.2453], ["H", 0.1667, 0.6667, 0.2698], ["H", 0.3333, 0.0, 0.2698], ["H", 0.1667, 0.1667, 0.2698], ["H", 0.3333, 0.5, 0.2698], ["H", 0.5, 0.8333, 0.2698], ["H", 0.5, 0.3333, 0.2698], ["H", 0.6667, 0.6667, 0.2698], ["H", 0.8333, 0.0, 0.2698], ["H", 0.6667, 0.1667, 0.2698], ["H", 0.8333, 0.5, 0.2698], ["H", 0.0, 0.8333, 0.2698], ["H", 0.0, 0.3333, 0.2698], ["O", 0.8086, 0.7974, 0.8643], ["O", 0.6441, 0.7061, 0.9158], ["O", 0.1677, 0.442, 0.7581], ["Be", 0.8864, 0.9417, 0.8456], ["Be", 0.2311, 0.7578, 0.7787], ["O", 0.5729, 0.1856, 0.9128], ["Be", 0.6803, 0.3388, 0.7232], ["O", 0.0598, 0.7007, 0.7183], ["O", 0.9315, 0.8943, 0.7248], ["Be", 0.8236, 0.6344, 0.8014], ["Ti", 0.484, 0.8396, 0.6878], ["O", 0.8367, 0.2006, 0.6657], ["O", 0.4981, 0.1948, 0.797], ["O", 0.6734, 0.1966, 0.7153], ["O", 0.8454, 0.4553, 0.9159], ["O", 0.1838, 0.9788, 0.7125], ["O", 0.7306, 0.165, 0.814], ["Be", 0.9926, 0.6614, 0.7525], ["Be", 0.7892, 0.8241, 0.8985], ["Be", 0.0828, 0.4817, 0.7811], ["Be", 0.4446, 0.7135, 0.7915], ["Be", 0.8093, 0.493, 0.6759], ["O", 0.3518, 0.735, 0.7651], ["O", 0.9837, 0.7702, 0.9144], ["O", 0.0444, 0.9619, 0.7762], ["Ti", 0.1369, 0.9482, 0.8113], ["Be", 0.191, 0.3045, 0.7005], ["O", 0.1356, 0.8205, 0.8643], ["Be", 0.323, 0.4434, 0.822], ["Be", 0.6669, 0.678, 0.8465], ["Be", 0.5385, 0.5456, 0.7933], ["Be", 0.6467, 0.5883, 0.9412], ["O", 0.2874, 0.9216, 0.9179], ["Be", 0.3716, 0.239, 0.797], ["O", 0.9687, 0.9578, 0.9625], ["Be", 0.8744, 0.2297, 0.7938], ["Be", 0.5073, 0.2266, 0.8854], ["Ti", 0.9945, 0.8488, 0.692], ["Be", 0.3205, 0.5668, 0.7578], ["Be", 0.4579, 0.8713, 0.743], ["Be", 0.1002, 0.4304, 0.8351], ["O", 0.9914, 0.9774, 0.6652], ["Ti", 0.1922, 0.199, 0.8644], ["Be", 0.894, 0.6021, 0.9014], ["Be", 0.685, 0.1855, 0.6802], ["Be", 0.5211, 0.1608, 0.948], ["O", 0.0803, 0.5553, 0.8475], ["Be", 0.4905, 0.881, 0.8791], ["O", 0.1362, 0.3325, 0.6677], ["O", 0.6822, 0.8656, 0.9632], ["O", 0.3068, 0.6311, 0.9612], ["O", 0.0088, 0.3639, 0.8062], ["Be", 0.879, 0.8332, 0.7591], ["O", 0.0452, 0.0218, 0.8547], ["O", 0.6809, 0.3354, 0.6638], ["Be", 0.7103, 0.8682, 0.7989], ["Be", 0.4407, 0.3821, 0.9088], ["O", 0.6425, 0.7968, 0.666], ["O", 0.3533, 0.2109, 0.6648], ["O", 0.4862, 0.61, 0.7663], ["Be", 0.4201, 0.3266, 0.7387], ["Be", 0.9596, 0.7562, 0.8559], ["O", 0.587, 0.3901, 0.7403], ["O", 0.545, 0.0192, 0.7608], ["O", 0.2072, 0.3575, 0.9598], ["O", 0.6787, 0.6375, 0.8127], ["O", 0.1548, 0.8296, 0.6671], ["O", 0.6221, 0.259, 0.8604], ["O", 0.4842, 0.9996, 0.9614], ["Be", 0.9256, 0.5341, 0.842], ["Be", 0.4234, 0.356, 0.681], ["O", 0.8123, 0.4892, 0.7121], ["O", 0.9708, 0.4946, 0.6653], ["O", 0.874, 0.5975, 0.8669], ["O", 0.5196, 0.6413, 0.8613], ["O", 0.3497, 0.1403, 0.9603], ["Be", 0.6355, 0.6564, 0.6833], ["O", 0.1368, 0.8486, 0.9655], ["O", 0.622, 0.0119, 0.8652], ["Be", 0.6859, 0.1614, 0.8839], ["O", 0.5255, 0.5063, 0.6649], ["O", 0.3587, 0.7691, 0.8606], ["O", 0.8504, 0.2283, 0.8939], ["O", 0.0951, 0.2128, 0.8998], ["O", 0.8337, 0.6569, 0.6652], ["Be", 0.2578, 0.9799, 0.9479], ["O", 0.8246, 0.972, 0.9136], ["Be", 0.6313, 0.8423, 0.9291], ["O", 0.257, 0.1355, 0.823], ["O", 0.9647, 0.7714, 0.8194], ["Be", 0.6879, 0.3695, 0.9272], ["Be", 0.9866, 0.5304, 0.7071], ["Be", 0.0176, 0.3066, 0.7397], ["Be", 0.4179, 0.9064, 0.9308], ["Be", 0.142, 0.8452, 0.8991], ["O", 0.6671, 0.6522, 0.7171], ["O", 0.5068, 0.5356, 0.9646], ["O", 0.5024, 0.8485, 0.9138], ["O", 0.2782, 0.9137, 0.7912], ["Ti", 0.1334, 0.0751, 0.7406], ["O", 0.0151, 0.5235, 0.9646], ["O", 0.1954, 0.355, 0.8449], ["O", 0.8644, 0.1474, 0.9622], ["Be", 0.141, 0.5428, 0.9463], ["Be", 0.196, 0.7129, 0.8575], ["O", 0.7417, 0.839, 0.7668], ["O", 0.3076, 0.2021, 0.7605], ["O", 0.0059, 0.3972, 0.7123], ["Ti", 0.663, 0.2873, 0.8203], ["O", 0.8122, 0.6665, 0.9623], ["Be", 0.985, 0.3412, 0.6794], ["Be", 0.9194, 0.1363, 0.9022], ["Be", 0.6768, 0.0064, 0.8319], ["O", 0.3614, 0.8663, 0.7127], ["O", 0.0782, 0.1996, 0.7243], ["O", 0.3745, 0.252, 0.8854], ["O", 0.078, 0.627, 0.7764], ["Be", 0.446, 0.0426, 0.7825], ["Be", 0.9339, 0.3811, 0.9097], ["Be", 0.6226, 0.7349, 0.7424], ["O", 0.3347, 0.5901, 0.8148], ["O", 0.3655, 0.4781, 0.9133], ["Be", 0.3571, 0.5077, 0.9505], ["O", 0.557, 0.833, 0.8134], ["O", 0.6497, 0.3058, 0.9625], ["O", 0.345, 0.6837, 0.666], ["O", 0.5966, 0.4472, 0.9197], ["Be", 0.9698, 0.8031, 0.9495], ["O", 0.5595, 0.824, 0.7235], ["Be", 0.6982, 0.1324, 0.7458], ["Be", 0.7209, 0.5569, 0.7336], ["Be", 0.4343, 0.703, 0.8407], ["O", 0.8591, 0.2116, 0.7588], ["Be", 0.4969, 0.6189, 0.8959], ["O", 0.8135, 0.985, 0.8223], ["Be", 0.1741, 0.3629, 0.9184], ["Be", 0.2113, 0.8419, 0.7037], ["O", 0.4231, 0.3998, 0.8063], ["O", 0.8499, 0.6607, 0.7625], ["Be", 0.848, 0.9989, 0.951], ["O", 0.3494, 0.359, 0.7106], ["O", 0.8111, 0.4762, 0.8137], ["O", 0.5496, 0.0205, 0.6649], ["O", 0.1008, 0.4564, 0.9164]]}, "definitions": "The barrier for holes is the channel's valence edge less the insulator's, and that for electrons is the insulator's conduction edge less the channel's. By our own rule, the glass's valence edge passes over one filled level for every 20 anions, which in oxides usually puts it 0.2 to 0.7 eV under the highest, and with nitrogen can put it further. Its conduction edge passes over up to as many empty levels that are spread over fewer than ten atoms.", "run_times": ["r²SCAN and HSE06 on the channel's crystal (8 atoms): 8 s on 16 vCPUs (Intel Xeon).", "melt, quench and vibrations of the glass with PET-MAD, 6 runs (143 atoms): 4,485 to 5,767 s each on 4 vCPUs (AMD EPYC).", "r²SCAN relaxation of the glass in the DFT code, 6 runs (143 atoms): 129 to 551 s each on 16 vCPUs (AMD EPYC, Intel Xeon).", "levels of the glass in the DFT code, once with HSE06 and twice with dielectric-dependent PBE0, 6 runs (143 atoms): 207 to 788 s each on 16 vCPUs (AMD EPYC, Intel Xeon).", "melt and quench of the insulator on the channel with PET-MAD, 10 runs (312 atoms): 1,276 to 2,235 s each on 16 vCPUs (AMD EPYC, Intel Xeon).", "r²SCAN relaxation of the stack in the DFT code, 10 runs (408 atoms): 140 to 283 s each on 16 vCPUs (AMD EPYC, Intel Xeon)."]}